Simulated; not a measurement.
{"formula": "Sr2SnVO6", "space_group": "P2_1/c", "property": "refractive index and optical absorption", "method": {"name": "r²SCAN+U by independent particles, moved to HSE06's gap, without excitons, local fields, phonons or spin–orbit coupling", "program": "dft", "known_error": "We have no test on magnets, and in our tests on 54 other crystals with direct gaps over 1.2 eV, it missed the refractive index measured below the gap by 3% on average."}, "notes": ["The onsets share the error of HSE06's gap. In our tests on seven magnetic oxides of Ti or V, HSE06's gap was 0.9 to 2.2 eV wider than the measured one.", "Coordinates of k are in the reciprocal axes of the conventional cell.", "The remaining notes are on the crystal's structure and ground state.", "r²SCAN+U can choose the wrong magnetic order, or give one to a crystal that really has none.", "A U can give moments to a compound with one d electron that really has none, as it does the metal SrVO₃, and VO₂, whose ions really pair."], "caution": "Some of these results are doubtful; see the notes after them.", "values": {"refractive_index_at_long_wavelengths": 2.06, "electronic_permittivity": 4.25, "refractive_index_at_589_nm": 2.13, "refractive_index_at_589_nm_by_polarisation": {"nearly perpendicular to the ab plane": 2.1, "along b": 2.13, "at 6° from a": 2.16}, "birefringence_at_long_wavelengths": 0.052, "birefringence_at_589_nm": 0.051, "abbe_number": 16, "onset_of_direct_absorption_at_1_per_μm_eV": 2.95, "onset_above_band_gap_eV": 0.18, "onset_of_direct_absorption_at_10_per_μm_eV": 3.08, "direct_absorption_at_589_nm_per_μm": 0, "efficiency_of_an_ideal_solar_cell_0.5_μm_thick_by_direct_absorption_percent": 3.6}, "structure": {"cell": {"a": 5.597, "b": 5.574, "c": 9.701, "beta": 124.97}, "sites": [["Sr", "4e", 0.2533, 0.0103, 0.7509], ["Sn", "2a", 0, 0, 0], ["V", "2d", 0.5, 0, 0.5], ["O", "4e", 0.2036, 0.0047, 0.2539], ["O", "4e", 0.2735, 0.723, 0.0237], ["O", "4e", 0.2977, 0.2382, 0.0285]], "relaxed_in": "r²SCAN+U (U = 1 eV on V)", "starting_structure": "a calculated one from the Alexandria database"}, "ground_state": {"method": "r²SCAN+U", "program": "dft", "energy_above_hull_meV_per_atom": 49, "magnetic_order": "ferromagnetic"}, "notes_on_the_results": {"notes": ["Every transition is moved up by 1.65 eV, which makes the least direct gap 2.80 eV, as in HSE06. The band gap in HSE06 is 2.77 eV, and without phonons nothing is absorbed between the two.", "The transition across r²SCAN+U's least direct gap, at a point near k = (0, 0, 0.17), is forbidden or nearly so: its Kane energy 2|p|²/m is under 0.01 eV. The first transition at that point whose mean Kane energy is 1 eV or more lies 2.37 eV higher.", "The polarisations' onsets lie close together: their spread, from where one reaches 1 per μm to where all do, is 0.05 eV.", "Up to 10 eV, the mean ε₂, smoothed, has peaks of 1.4 at 3.1 eV, 3.0 at 5.8 eV, 4.1 at 6.6 eV and 3.7 at 7.6 eV.", "Sunlight (AM1.5G) offers 3.3 mA/cm² above the band gap of 2.77 eV, of which a film 500 nm thick on a mirror, with no reflection at its front, absorbs 1.6. With only the radiative loss of a perfect absorber with that gap, a film's efficiency would be 3.6%. That is as uncertain as the absorption near the edge.", "The shift exceeds the gap that it corrects, so the strength of the absorption near the edge is uncertain. Where that absorption is strong, the index is uncertain too, even at long wavelengths. In a magnet one shift for all transitions is crude, and those within an ion's own shell, which colour many such crystals, are missing."]}, "run_times": {"this_property": ["HSE06 single point with band energies (20 atoms, 36 k-points, bands at 9 k-points, spin-polarised): 83 s on 16 vCPUs (AMD EPYC).", "r²SCAN+U single point with independent-particle optics, 2 runs (20 atoms, 192 k-points, spin-polarised): 75 s (1 k-point for the optics, 56 empty bands) and 19 min (86 empty bands) on 16 vCPUs (AMD EPYC).", "Together these used 5.7 vCPU-hours."]}}